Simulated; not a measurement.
{"formula": "RbLiS", "space_group": "P4/nmm", "property": "refractive index and optical absorption", "method": {"name": "r²SCAN by independent particles, moved to HSE06's gap, without excitons, local fields, phonons or spin–orbit coupling", "program": "dft", "known_error": "In our tests on 54 crystals with direct gaps over 1.2 eV, it missed the refractive index measured below the gap by 3% on average, while Abbe numbers were about a quarter too high, and absorption near the edge was often only half the measured."}, "notes": ["The onsets share the error of HSE06's gap. In our tests on 150 semiconductors to which it gave 1 to 4 eV, HSE06 missed the measured gap by 0.3 eV on average, and was up to about 1 eV too narrow in ionic ones.", "The remaining notes are on the crystal's structure and ground state.", "The gap in r²SCAN is typically 20 to 30% too narrow, by our tests."], "caution": "The crystal's structure or ground state is in some doubt; see the notes after the results.", "structure": {"origin_choice": 2, "cell": {"a": 4.41, "c": 7.266}, "sites": [["Rb", "2c", 0.25, 0.25, 0.3407], ["Li", "2a", 0.75, 0.25, 0], ["S", "2c", 0.25, 0.25, 0.8247]], "relaxed_in": "r²SCAN", "starting_structure": "a measured one from the Crystallography Open Database"}, "values": {"refractive_index_at_long_wavelengths": 1.91, "electronic_permittivity": 3.64, "refractive_index_at_589_nm": 1.97, "refractive_index_at_589_nm_by_polarisation": {"across c": 1.97, "along c": 1.98}, "birefringence_at_long_wavelengths": 0.009, "birefringence_at_589_nm": 0.011, "abbe_number": 20, "onset_of_direct_absorption_at_1_per_μm_eV": 3.94, "onset_above_band_gap_eV": 0.1, "onset_of_direct_absorption_at_10_per_μm_eV": 4.4, "direct_absorption_at_589_nm_per_μm": 0, "efficiency_of_an_ideal_solar_cell_0.5_μm_thick_by_direct_absorption_percent": 0.1}, "ground_state": {"method": "r²SCAN", "program": "dft", "energy_above_hull_meV_per_atom": 0, "magnetic_order": "none"}, "notes_on_the_results": {"notes": ["Every transition is moved up by 0.42 eV, which makes the least direct gap 3.90 eV, as in HSE06. The band gap in HSE06 is 3.84 eV, and without phonons nothing is absorbed between the two.", "The transition across r²SCAN's least direct gap, at Γ, is allowed: its Kane energy 2|p|²/m is 3.95 eV, as a mean over polarisations (5.9 across c and 0.00 along c). That is summed over the 2 transitions within about 0.03 eV of the lowest.", "Some polarisation reaches 1 per μm at 3.92 eV, and at 4.16 eV all of them do, a spread of 0.24 eV. By axis, it is first reached at 3.92 eV across c and 4.16 eV along c.", "Up to 11 eV, the mean ε₂, smoothed, has peaks of 4.4 at 5.6 eV and 8.5 at 7.0 eV.", "The remaining notes are on the crystal's structure and ground state.", "Learned potentials relaxed some other structures of this formula and put them higher, and DFT didn't calculate them, so one may still be lower."]}, "run_times": {"this_property": ["HSE06 single point with band energies (6 atoms, 75 k-points, bands at 3 k-points): 7 s on 16 vCPUs (AMD EPYC).", "r²SCAN single point with independent-particle optics, 2 runs (6 atoms, 128 k-points): 4 s (1 k-point for the optics, 13 empty bands) and 19 s (27 empty bands) on 4 vCPUs (AMD EPYC).", "Together these used 3.4 vCPU-minutes."]}}